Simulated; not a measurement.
{"formula": "SrTi2F10", "space_group": "C2/c", "property": "relaxed structure and formation energy", "method": {"name": "r²SCAN", "program": "dft", "known_error": "On oxides and halides in our tests, it missed measured formation enthalpies by 0.07 eV per atom and volumes by 1% on average. Its competing phases and elements may have used any of our builds. Put on one zero, their energies agreed within 0.13 meV per atom in nine of ten, but about one magnetic run in fifty ended in another state."}, "notes": ["The hull is built from a list of measured and predicted phases of these elements, in the same method. Most of those were relaxed by a learned potential and then loosely by DFT, which in a few left the potential's cell as it was.", "In our tests the cohesive energies of 22 transition metals missed by 0.4 eV per atom on average, and a compound carries its elements' errors in proportion.", "A label such as F1 counts that element's sites, in the structure's order.", "The formation energy is relative to fcc Sr (ferromagnetic in r²SCAN, unlike the real metal; the moments lower that metal by about 8 meV per Sr atom), ω-Ti (lower in r²SCAN than its usual form) and F₂ molecules.", "Our list of phases has no other structure of this formula, so none was compared.", "The gap of a halide in r²SCAN is typically 25 to 35% too narrow, by our tests."], "values": {"formation_energy_eV_per_atom": -3.789, "energy_above_hull_meV_per_atom": 20, "cohesive_energy_eV_per_atom": 5.32, "band_gap_eV": 4.46, "gap_is_direct": false, "least_direct_gap_eV": 4.51, "density_g_per_cm3": 3.71, "volume_Å3_per_atom": 12.84, "magnetic_order": "none", "dimensions_of_bonding": 3, "is_polar": false, "nearest_neighbours_Å": {"Ti–F": 1.82, "Sr–F": 2.52}, "neighbours": {"Sr": "10 F at 2.52 to 2.83 Å [1 more F at 3.31 Å]", "Ti": "7 F at 1.82 to 2.06 Å [TiF₇ pentagonal bipyramid]", "F1 and F2": "2 Ti at 1.97 to 2.01 Å (143° apart)", "F3 and F6": "1 Ti at 1.82 to 1.84 Å and 1 Sr at 2.52 to 2.54 Å", "F4": "2 Ti at 2.04 and 2.06 Å (113° apart) and 1 Sr at 2.71 Å", "F5": "1 Ti at 1.88 Å and 2 Sr at 2.57 and 2.83 Å"}, "shortest_distances_of_other_pairs_Å": {"Ti–Ti": 3.42, "Sr–Ti": 3.82}, "lowest_mixture_of_other_formulas": [{"formula": "SrTiF6", "space_group": "R-3m", "share_of_atoms": 0.615, "formation_energy_eV_per_atom": -3.926, "structure_is_by_analogy": true}, {"formula": "TiF4", "space_group": "Pnma", "share_of_atoms": 0.385, "formation_energy_eV_per_atom": -3.623, "structure_is_from": "the Materials Project"}], "energy_above_that_mixture_meV_per_atom": 20}, "structure": {"cell": {"a": 5.72, "b": 14.592, "c": 8.345, "beta": 106.57}, "sites": [["Sr", "4e", 0, 0.0758, 0.25], ["Ti", "8f", 0.1912, 0.3472, 0.0965], ["F", "4e", 0, 0.3029, 0.25], ["F", "4e", 0, 0.8039, 0.25], ["F", "8f", 0.1021, 0.3632, 0.5592], ["F", "8f", 0.1487, 0.2088, 0.0736], ["F", "8f", 0.1808, 0.057, 1.0025], ["F", "8f", 0.2281, 0.44, 0.2503]], "relaxed_in": "r²SCAN", "before_relaxation": {"source": "a guess, made by putting other elements into a known structure and scaling its cell", "space_group": "C2/c", "cell": {"a": 5.843, "b": 14.823, "c": 8.396, "beta": 106.87}, "sites": [["Sr", "4e", 0, 0.0771, 0.25], ["Ti", "8f", 0.1813, 0.3443, 0.1013], ["F", "4e", 0, 0.299, 0.25], ["F", "4e", 0, 0.805, 0.25], ["F", "8f", 0.099, 0.362, 0.57], ["F", "8f", 0.152, 0.204, 0.069], ["F", "8f", 0.183, 0.053, 0.983], ["F", "8f", 0.224, 0.438, 0.257]]}}, "notes_on_the_results": {"notes": ["DFT reaches this structure both by itself and after a learned potential has taken the relaxation's first steps. No distortion of lower symmetry was looked for, except any that an order of spins or orbitals brings, so the crystal may be unstable against one.", "Through its 10 F, Sr shares edges with 2 Sr and 4 Ti, and corners with 4 Ti. Through its 7 F, Ti shares edges with 2 Sr and 1 Ti, and corners with 2 Sr and 2 Ti.", "No moments survive from a start with parallel spins.", "The band gap is indirect, from a point near k = (0.5, 0, −0.27) to Γ. The least direct gap lies at Γ. Here k is in the reciprocal axes of the conventional cell."]}, "run_times": {"relaxation_and_ground_state": ["The learned potential PET-MAD, first guess at the structure, which DFT may not use (26 atoms): 10 s on 4 vCPUs (Intel Xeon).", "r²SCAN single point, 3 runs (26 atoms): from 10 s (36 k-points, spin-polarised) to 11 s (144 k-points) on 16 vCPUs (AMD EPYC), summing to 32 s.", "r²SCAN relaxation, 2 runs (26 atoms, 6 steps): 10 s (24 k-points) and 13 s (36 k-points) on 16 vCPUs (AMD EPYC).", "r²SCAN single point with band energies, 2 runs (26 atoms, 40 k-points): 9 s (bands at 69 k-points) and 9 s (bands at 30 k-points) on 16 vCPUs (AMD EPYC).", "Together these used 20 vCPU-minutes."]}}